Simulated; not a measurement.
{"formula": "BaPdPt", "space_group": "Imma", "property": "orbital make-up of the electronic states", "method": {"name": "r²SCAN, with Löwdin's projections of the states", "program": "our DFT code", "known_error": "In our tests on 61 crystals, our DFT code and VASP agreed within 0.05 eV on a centre and 1 point on a share nine times in ten, but another choice of orbitals often changes a share by 10 to 60% of itself, and typically moves a centre by 0.1 eV, or by 0.3 for an early metal's d and 0.7 for a metal's p."}, "notes": ["Our DFT code projects the states on free atoms' orbitals, made orthogonal by Löwdin's method, and our own script averages over energy, so counts and shares are approximate.", "A shell's centre is the mean energy of the middle 80% of its filled states, over all its element's atoms, and its marks are the means around their 10% and 90% points. Its count includes its share of the bonds, so a formally empty shell has one too.", "Energies are from the Fermi level, and states are counted down to −12 eV, or −17 for Ba 5p. A shell may have gaps between its marks, so its centre is a mean and needn't be a level. Weight in a distant band can pull a mark far out, and the centre too.", "Densities of states are of both spins, and are converged to about 5%, except beside narrow peaks and in dips. Those at the Fermi level are averaged over about 0.1 eV, so beside a steep edge they take in its tail.", "The rest of the states lies in shells that aren't named, such as most elements' outer s, or in no orbital, as between the atoms. Most metals' empty p shells aren't projected on, so their neighbours' counts and shares take in part of that weight.", "The empty d shell of Ba is projected on for the shares, and not for the counts.", "The d shell of Ba is wide enough to take in part of the neighbours' states, so its weight at the Fermi level can be too high.", "These states are calculated without spin–orbit coupling, which would split Ba 5p and Pt 5d."], "values": {"filled_shells": {"Ba 5p": {"electrons_per_atom": 5.9, "centre_eV": -13.9, "lower_mark_eV": -14.7, "upper_mark_eV": -12.5}, "Pd 4d": {"electrons_per_atom": 9.5, "centre_eV": -2.84, "lower_mark_eV": -4.3, "upper_mark_eV": -1.5}, "Pt 5d": {"electrons_per_atom": 9.3, "centre_eV": -2.98, "lower_mark_eV": -4.5, "upper_mark_eV": -1.4}}, "states_at_the_fermi_level_per_eV_per_atom": 0.24, "mean_states_per_eV_per_atom_in_ranges_from_the_fermi_level": {"−1.5 to 0 eV": 0.46, "−0.3 to 0 eV": 0.16, "0 to 0.3 eV": 0.49, "0 to 1.5 eV": 0.46}, "shares_at_the_fermi_level_percent": {"Pt 5d": 28, "Ba 5d": 23, "Pd 4d": 17, "the rest": 31}, "states_at_the_fermi_level_per_eV_per_atom_of_its_element": {"Ba 5d": 0.17, "Pd 4d": 0.12, "Pt 5d": 0.2}}, "structure": {"cell": {"a": 5.596, "b": 5.702, "c": 8.031}, "sites": [["Ba", "4e", 0, 0.25, 0.6228], ["Pd", "4a", 0, 0, 0], ["Pt", "4c", 0.25, 0.25, 0.25]], "relaxed_in": "r²SCAN", "starting_structure": "a calculated one from the Open Quantum Materials Database"}, "ground_state": {"method": "r²SCAN", "program": "our DFT code", "energy_above_hull_meV_per_atom": 0, "magnetic_order": "none"}, "notes_on_the_results": {"notes": ["Within 1.5 eV of the Fermi level the density of states, per eV and atom and averaged over about 0.1 eV, is highest (1.18) at the lower end of that range. Within 1.5 eV of the Fermi level it is lowest (0.15) at −0.15 eV."]}, "run_times": {"this_property": ["Our DFT code, r²SCAN single point with density of states, 2 runs (6 atoms, 9×9×9 k-mesh, 17×17×17 k-mesh for the density of states): 28 to 35 s each on 16 vCPUs (AMD EPYC).", "Of these, the runs added for the analysis of the shells (methods run: r²SCAN) used 9.3 vCPU-minutes.", "Of these, the runs added for the analysis of the Fermi level (methods run: r²SCAN) used 7.5 vCPU-minutes.", "A calculation may also rest on runs that weren't added for it."]}}